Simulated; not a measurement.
{"material": "amorphous Si₅₄Al₂₆K₂₀ oxide", "family": "silicate glasses and oxynitrides", "design": {"base": "Si", "second": "Al", "second_percent": 26, "third": "K", "third_percent": 20, "fourth": null, "fourth_percent": 0, "nitrogen": 0}, "nominal_atomic_percent": {"Al": 10.12, "K": 7.78, "O": 61.09, "Si": 21.01}, "method": "One cell of this glass, which learned potentials quenched from the melt and DFT then relaxed. One cell's values scatter about the glass's. Springs kept the hot anions from pairing. So fast a quench leaves more disorder than a real glass has, and the composition may really crystallise or unmix. VASP then calculated the cells in r²SCAN+rVV10 at one k-point, without spin. A cell counts as relaxed if no force is over 0.15 eV/Å. A learned potential proposes how the ions follow a strain or a field, and directions in which it slides are pinned. That can leave one cell's modulus a fifth too high. The moduli are Voigt's averages, an upper bound. Neighbours are counted within 1.32 times the cation's usual distance to its three nearest anions, and their means are over the cations. The mean bond length averages each kind of bond's median. The formation energy is from the elements' crystals and molecules, whose runs had their own cutoff and k-meshes, with no correction. The electrons' responses are plain r²SCAN's. The spectrum is of independent electrons on a finer mesh, with the empty bands raised by HSE06's shift. Tauc's line is fitted where α is 30,000 to 200,000 per cm, and no gap is given where it ends well below the cells' lowest transitions. The index is at 633 nm, from ε∞ in a finite field, with that spectrum's dispersion.", "check_against_measurements": {"summary": "Against measurements on dense films and bulk glasses of oxides and oxynitrides, this method's mean error, and its root-mean-square error in a change, were: density 1% low and 5% (45 cases); Young's modulus 18% low and 21% (29 cases); index 1% high and 3% (34 cases); dielectric constant κ 3% low and 37% (76 cases); Tauc gap 13% low and 23% (31 cases, and 1 with no value). Over amorphous materials of all sorts, they were 1% high and 2% for 50 bond lengths, and 1% high and 13% for 53 coordination numbers. No formation energy or thermal conductivity was compared.", "properties": {"density": {"bar": "met", "least_change_taken_as_resolved": "12%"}, "Young's modulus": {"bar": "missed, with an error in a change of 21% (23% among films), against a bar of 11% and 64% for predicting no change", "least_change_taken_as_resolved": "26%"}, "refractive index": {"bar": "missed, with an error in a change of 4.1% among films, against a bar of 3.5% and 19% for predicting no change", "least_change_taken_as_resolved": "7%"}, "dielectric constant κ": {"bar": "missed, with an error in a change of 37% (45% among films), against a bar of 15% and 90% for predicting no change", "least_change_taken_as_resolved": "57%"}, "Tauc gap": {"bar": "missed, with an error in a change of 23%, against a bar of 9% and 39% for predicting no change", "least_change_taken_as_resolved": "26%"}, "mean bond length": {"bar": "missed, with an error in a change of 2.7% among films, against a bar of 2% and 22% for predicting no change", "least_change_taken_as_resolved": "4%"}, "mean coordination number": {"bar": "missed, with an error in a change of 13% (15% among films), against a bar of 10% and 69% for predicting no change", "least_change_taken_as_resolved": "17%"}}}, "atoms_in_the_cell": {"Al": 10, "K": 8, "O": 61, "Si": 21}, "density_g_per_cm3": 2.18, "youngs_modulus_gpa": 54.748, "mean_coordination": 4.821, "mean_bond_length_angstrom": 2.109, "formation_energy_ev_per_atom": -2.969, "static_dielectric_constant": 5.935, "refractive_index": 1.454, "tauc_gap_ev": 6.413, "bulk_modulus_gpa": 33.369, "shear_modulus_gpa": 22.318, "electronic_dielectric_constant": 2.09, "hse06_gap_between_levels_at_gamma_ev": 5.475, "failures": [], "structure_from_the_learned_potential": {"cubic_cell_side_angstrom": 11.785, "positions_angstrom": {"Al": [[3.248, 9.077, 6.42], [0.911, 6.917, 2.185], [11.25, 4.536, 5.937], [3.591, 4.415, 4.256], [8.464, 3.601, 1.878], [3.679, 1.768, 4.146], [6.838, 3.216, 9.113], [3.973, 6.356, 6.21], [9.208, 9.437, 10.125], [1.534, 11.206, 7.181]], "K": [[3.633, 0.843, 9.327], [0.822, 10.081, 3.491], [0.144, 7.825, 8.322], [8.494, 9.327, 3.72], [7.249, 6.383, 10.696], [7.497, 11.69, 8.295], [0.112, 3.579, 11.657], [9.627, 1.872, 5.114]], "O": [[7.47, 8.158, 6.367], [7.735, 2.327, 1.026], [0.233, 5.327, 1.899], [10.83, 1.627, 9.112], [9.812, 5.849, 3.198], [4.942, 5.853, 4.675], [3.238, 4.766, 2.617], [2.911, 2.872, 7.435], [10.202, 8.297, 11.039], [4.778, 7.993, 6.618], [5.384, 2.842, 8.168], [3.486, 4.039, 9.629], [10.172, 4.301, 8.843], [9.268, 2.843, 10.763], [9.923, 8.997, 6.673], [8.388, 2.385, 8.284], [6.961, 1.694, 10.262], [5.283, 0.59, 1.028], [11.476, 4.146, 4.268], [8.946, 7.704, 1.547], [7.913, 9.88, 11.219], [0.788, 11.536, 8.733], [10.186, 3.436, 2.104], [5.854, 10.25, 5.741], [5.439, 3.13, 1.853], [4.206, 0.434, 5.048], [8.217, 5.195, 1.169], [5.876, 8.209, 4.256], [1.104, 7.272, 3.93], [8.305, 8.847, 8.759], [5.257, 10.696, 3.137], [3.435, 9.712, 4.808], [4.043, 5.273, 0.134], [7.581, 3.549, 3.439], [6.422, 1.188, 3.357], [2.449, 6.983, 1.391], [2.602, 5.467, 5.297], [9.308, 6.672, 7.772], [8.922, 0.423, 11.687], [1.625, 0.9, 6.271], [7.464, 11.024, 1.828], [0.424, 3.251, 6.62], [11.603, 8.168, 1.602], [2.372, 7.549, 6.375], [2.977, 10.303, 7.558], [9.548, 4.49, 6.368], [3.371, 1.599, 2.435], [9.829, 10.081, 1.224], [10.179, 10.783, 9.633], [7.591, 4.803, 8.454], [0.491, 10.054, 6.323], [7.327, 6.496, 3.292], [4.937, 3.111, 4.316], [3.907, 2.59, 11.657], [10.251, 10.822, 4.701], [10.339, 11.621, 7.219], [4.977, 6.704, 2.151], [5.966, 4.121, 10.499], [2.531, 2.9, 4.853], [0.172, 6.132, 6.219], [4.309, 5.214, 7.417]], "Si": [[4.076, 3.788, 8.112], [5.76, 6.748, 3.548], [4.441, 4.034, 10.953], [8.507, 10.823, 0.588], [10.993, 0.045, 8.736], [8.118, 1.809, 11.363], [4.656, 10.752, 4.65], [6.115, 11.777, 2.288], [9.671, 2.763, 9.168], [6.052, 8.633, 5.801], [9.047, 5.024, 7.808], [3.631, 5.922, 1.567], [6.191, 2.815, 3.263], [10.685, 10.395, 6.146], [10.92, 4.661, 2.876], [1.79, 2.496, 6.319], [4.434, 1.989, 1.279], [8.57, 6.298, 2.27], [10.229, 8.508, 0.865], [1.414, 6.618, 5.346], [8.749, 8.141, 7.396]]}}, "structure_relaxed_by_dft": {"cubic_cell_side_angstrom": 11.784, "positions_angstrom": {"Al": [[3.235, 9.078, 6.408], [0.918, 6.912, 2.16], [11.244, 4.534, 5.92], [3.582, 4.421, 4.26], [8.451, 3.613, 1.88], [3.674, 1.775, 4.165], [6.839, 3.2, 9.094], [3.947, 6.359, 6.2], [9.186, 9.428, 10.127], [1.529, 11.208, 7.175]], "K": [[3.647, 0.8, 9.358], [0.809, 10.091, 3.488], [0.199, 7.817, 8.341], [8.449, 9.349, 3.726], [7.334, 6.355, 10.695], [7.473, 11.662, 8.292], [11.779, 3.559, 11.639], [9.611, 1.844, 5.106]], "O": [[7.458, 8.136, 6.376], [7.727, 2.345, 1.014], [0.224, 5.329, 1.877], [10.81, 1.607, 9.127], [9.817, 5.838, 3.218], [4.926, 5.854, 4.677], [3.237, 4.77, 2.619], [2.891, 2.854, 7.457], [10.144, 8.263, 11.046], [4.758, 7.988, 6.621], [5.381, 2.838, 8.149], [3.505, 4.044, 9.633], [10.172, 4.281, 8.799], [9.233, 2.877, 10.73], [9.915, 8.994, 6.68], [8.378, 2.358, 8.257], [6.958, 1.676, 10.249], [5.312, 0.605, 1.054], [11.507, 4.141, 4.255], [8.958, 7.727, 1.6], [7.911, 9.923, 11.221], [0.784, 11.537, 8.724], [10.173, 3.436, 2.102], [5.856, 10.246, 5.766], [5.45, 3.148, 1.882], [4.219, 0.441, 5.054], [8.225, 5.214, 1.182], [5.865, 8.212, 4.266], [1.102, 7.272, 3.9], [8.291, 8.828, 8.763], [5.316, 10.702, 3.162], [3.449, 9.713, 4.798], [4.075, 5.267, 0.135], [7.586, 3.584, 3.447], [6.454, 1.212, 3.387], [2.456, 6.975, 1.36], [2.581, 5.47, 5.283], [9.306, 6.657, 7.753], [8.959, 0.461, 11.688], [1.607, 0.898, 6.255], [7.514, 11.068, 1.842], [0.412, 3.26, 6.628], [11.62, 8.166, 1.566], [2.358, 7.557, 6.343], [2.974, 10.309, 7.543], [9.538, 4.481, 6.329], [3.385, 1.608, 2.452], [9.855, 10.092, 1.202], [10.181, 10.754, 9.636], [7.594, 4.779, 8.435], [0.484, 10.049, 6.325], [7.328, 6.503, 3.312], [4.932, 3.124, 4.338], [3.94, 2.592, 11.667], [10.238, 10.813, 4.696], [10.327, 11.609, 7.221], [4.977, 6.705, 2.158], [5.993, 4.104, 10.49], [2.529, 2.91, 4.87], [0.148, 6.138, 6.199], [4.267, 5.202, 7.399]], "Si": [[4.068, 3.776, 8.106], [5.757, 6.748, 3.559], [4.468, 4.027, 10.954], [8.535, 10.856, 0.585], [10.984, 0.028, 8.738], [8.112, 1.82, 11.353], [4.675, 10.757, 4.66], [6.156, 0.015, 2.313], [9.658, 2.751, 9.142], [6.041, 8.624, 5.815], [9.043, 5.011, 7.774], [3.641, 5.915, 1.563], [6.198, 2.837, 3.298], [10.675, 10.385, 6.145], [10.925, 4.656, 2.871], [1.777, 2.496, 6.325], [4.454, 1.998, 1.298], [8.575, 6.308, 2.298], [10.225, 8.509, 0.868], [1.396, 6.62, 5.325], [8.745, 8.13, 7.396]]}}, "run_times": ["melt and quench on the learned potential PET-MAD-S 1.6 (with VASP's single points, to correct its pressure), 6 runs (100 to 101 atoms): 3,431 to 6,521 s each on 4 vCPUs (AMD EPYC, Intel Xeon).", "r²SCAN+rVV10 relaxation in VASP, 6 runs (100 to 101 atoms): 536 to 1,394 s each on 16 vCPUs (AMD EPYC, Intel Xeon).", "r²SCAN response to a field in VASP, 4 runs (100 to 101 atoms): 1,096 to 2,314 s each on 16 vCPUs (AMD EPYC, Intel Xeon).", "r²SCAN+rVV10 force constants in VASP, 4 runs (100 to 101 atoms): 490 to 852 s each on 16 vCPUs (AMD EPYC, Intel Xeon).", "r²SCAN+rVV10 elastic constants in VASP, 6 runs (100 to 101 atoms): 989 to 1,390 s each on 16 vCPUs (AMD EPYC).", "HSE06 levels in VASP, 4 runs (100 to 101 atoms): 152 to 180 s each on 16 vCPUs (AMD EPYC, Intel Xeon).", "r²SCAN optical spectrum in VASP, 4 runs (100 to 101 atoms): 418 to 823 s each on 16 vCPUs (AMD EPYC, Intel Xeon).", "r²SCAN response to a field in VASP (again, by damped steps, as the Born charges had missed their sum rule) (101 atoms): 1,606 s on 16 vCPUs (Intel Xeon)."]}